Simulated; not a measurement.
{"formula": "Cu2HgGeS4", "space_group": "Pmn2_1", "property": "Bader charges", "method": {"name": "r²SCAN, with Bader's analysis of the density", "program": "our DFT code", "known_error": "In our tests on over 100 crystals, our DFT code's and VASP's mean charges of an element differed by 0.01 e in the median, and by about 0.3 e at most, in perchlorates, where our DFT code's match a calculation with all the electrons."}, "notes": ["A Bader charge is not an oxidation state: in a salt it's usually smaller, and in an alloy it also counts how the atoms share the space.", "Our own script averages the atoms' charges, and gives any maximum of the density on a bond between two like atoms of a non-metal or metalloid to those atoms.", "The values leave out spin–orbit coupling.", "The remaining notes are on the crystal's structure and ground state.", "The ground state's two gaps alone don't show whether spin–orbit coupling has inverted the bands.", "r²SCAN puts Cu's and Ag's filled d levels too high, so such a compound's gap is typically 0.6 to 1.1 eV too narrow, and can close."], "structure": {"cell": {"a": 7.705, "b": 6.544, "c": 6.315}, "sites": [["Cu", "4b", 0.2494, 0.17, 0], ["Hg", "2a", 0, 0.3448, 0.4949], ["Ge", "2a", 0, 0.6776, 0.0033], ["S", "2a", 0, 0.3433, 0.0911], ["S", "2a", 0, 0.7089, 0.6479], ["S", "4b", 0.2297, 0.8447, 0.1381]], "relaxed_in": "r²SCAN", "starting_structure": "a calculated one from the Materials Project"}, "values": {"mean_charges_e": {"Cu": 0.55, "Hg": 0.59, "Ge": 1.35, "S": -0.76}, "mean_basin_volumes_Å3": {"Cu": 13.9, "Hg": 23.6, "Ge": 13.4, "S": 23.6}}, "ground_state": {"method": "r²SCAN", "program": "our DFT code", "energy_above_hull_meV_per_atom": 1, "magnetic_order": "none"}, "run_times": {"this_property": ["Our DFT code, r²SCAN single point with Bader charges (16 atoms, 120 k-points): 39 s on 4 vCPUs (AMD EPYC)."]}}